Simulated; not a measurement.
{"formula": "C3H3CsN2O3S", "space_group": "P2_1/c", "property": "effective masses", "method": {"name": "r²SCAN+rVV10 without spin–orbit coupling or phonons, as the bare bands' conductivity masses, averaged over each edge's carriers at 300 K", "program": "The DFT code and BoltzTraP2 26.3.1"}, "notes": ["A carrier's mass is the harmonic mean over directions.", "The distance to the next band is the least at one k-point, among the states within 0.1 eV of the edge.", "A density-of-states mass gives the effective density of states at 300 K, and can lie under the conductivity mass where a band isn't parabolic.", "Values are capped at 50 mₑ. A heavier mass is only rough, and the interpolation's noise can make it far too light.", "Coordinates of k are in the reciprocal axes of the conventional cell.", "The remaining notes are on the crystal's structure and ground state.", "The gap in r²SCAN+rVV10 is typically 20 to 30% too narrow, by our tests."], "caution": "Some of these results are doubtful; see the notes after them.", "values": {"electron_mass_mₑ": 3.5, "electron_masses_by_direction_mₑ": {"along b": 2.3, "along c": 2.4, "normal to the bc plane": "over 50"}, "electron_density_of_states_mass_mₑ": 4.9, "effective_density_of_conduction_states_at_300_K_per_cm3": 2.7e+20, "conduction_bottom_at": "Γ", "distance_to_the_next_conduction_band_eV": 0.11, "hole_mass_mₑ": "over 50", "hole_masses_by_direction_mₑ": {"along b": 35, "at 5° from the normal to the bc plane": "over 50", "at 5° from c": "over 50"}, "hole_density_of_states_mass_mₑ": 25, "effective_density_of_valence_states_at_300_K_per_cm3": 3.1e+21, "valence_top_at": "zone-boundary point k = (0.5, 0.5, −0.5)", "distance_to_the_next_valence_band_eV": 0.0}, "structure": {"cell": {"a": 8.794, "b": 7.986, "c": 9.612, "beta": 91.48}, "sites": [["Cs", "4e", 0.0913, 0.1723, 0.1931], ["C", "4e", 0.4035, 0.7412, 0.5744], ["C", "4e", 0.445, 0.6133, 0.665], ["C", "4e", 0.4602, 0.2118, 0.4887], ["O", "4e", 0.1158, 0.6832, 0.5718], ["O", "4e", 0.2024, 0.5453, 0.1549], ["O", "4e", 0.2121, 0.6111, 0.9081], ["N", "4e", 0.3438, 0.1963, 0.9412], ["N", "4e", 0.4052, 0.0903, 0.849], ["H", "4e", 0.3354, 0.0122, 0.7918], ["H", "4e", 0.3798, 0.5446, 0.7393], ["H", "4e", 0.4417, 0.1165, 0.5657], ["S", "4e", 0.22, 0.6774, 0.0492]], "relaxed_in": "r²SCAN+rVV10", "starting_structure": "a measured one from the Crystallography Open Database"}, "ground_state": {"method": "r²SCAN+rVV10", "program": "dft", "energy_above_hull_meV_per_atom": 215, "magnetic_order": "none"}, "notes_on_the_results": {"notes": ["Electrons, whose edge lies at Γ: 2.30 mₑ along b, 2.44 along c and over 1000 normal to the bc plane, with a harmonic mean of 3.54. Their density-of-states mass, with all bands and valleys, is 4.91 mₑ. At the edge's own wavevector, the next band lies 0.32 eV higher. Among the states within 0.1 eV of the edge, that vertical distance falls to about 0.11 eV.", "Holes, whose edge lies at the zone-boundary point k = (0.5, 0.5, −0.5): 34.8 mₑ along b, 110 at 5° from the normal to the bc plane and 170 at 5° from c, with a harmonic mean of 68. Their density-of-states mass, with all bands and valleys, is 24.7 mₑ. Two bands meet at the edge, to within 5 meV.", "HSE06 puts the valence top at zone-boundary point k = (0.5, 0.5, 0), so the holes' masses may differ from these."], "on_the_method": {"known_error": "We have no test on bands as narrow as its electrons' and holes', whose masses depend strongly on the functional, and whose real carriers often hop as small polarons."}}, "run_times": {"this_property": ["r²SCAN+rVV10 single point with band energies, 6 runs (52 atoms, 3×3×3 k-mesh): from 13 s (bands at 1 k-point) to 76 s (bands at 320 k-points) on 16 vCPUs (AMD EPYC), summing to 4.7 min.", "BoltzTraP2, band interpolation and Boltzmann transport (52 atoms, 12 bands, 385 irreducible k-points): 4 s on 4 vCPUs (AMD EPYC).", "Together these used 75 vCPU-minutes."]}}